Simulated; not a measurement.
{"formula": "K3NaV2O7", "space_group": "C2/m", "property": "relaxed structure and formation energy", "method": {"name": "r²SCAN", "program": "dft", "known_error": "On oxides and halides in our tests, it missed measured formation enthalpies by 0.07 eV per atom and volumes by 1% on average. Its competing phases and elements may have used any of our builds. Put on one zero, their energies agreed within 0.13 meV per atom in nine of ten, but about one magnetic run in fifty ended in another state."}, "notes": ["A learned potential took the relaxation's first steps, and DFT finished it. No distortion of lower symmetry was looked for, except any that an order of spins or orbitals brings, so the crystal may be unstable against one.", "The hull is built from a list of measured and predicted phases of these elements, in the same method. Most of those were relaxed by a learned potential and then loosely by DFT, which in a few left the potential's cell as it was.", "In our tests the cohesive energies of 22 transition metals missed by 0.4 eV per atom on average, and a compound carries its elements' errors in proportion.", "A label such as K1 counts that element's sites, in the structure's order.", "The formation energy is relative to bcc K, bcc Na, bcc V and O₂ molecules.", "Our list of phases has no other structure of this formula, so none was compared.", "In a chromate or an alkali metal's vanadate, the gap in r²SCAN can be too wide, as four were by 15 to 23% in our tests."], "structure": {"cell": {"a": 10.193, "b": 5.915, "c": 7.033, "beta": 100.38}, "sites": [["K", "2a", 0, 0, 0], ["K", "4i", 0.3219, 0, 0.2977], ["Na", "2c", 0, 0, 0.5], ["V", "4i", 0.3696, 0, 0.7866], ["O", "2b", 0, 0.5, 0], ["O", "4i", 0.2155, 0, 0.8403], ["O", "8j", 0.1058, 0.2673, 0.3396]], "relaxed_in": "r²SCAN", "before_relaxation": {"source": "a calculated one, made by putting other elements into a structure from the Materials Project or the Crystallography Open Database and relaxing it with the learned potential PET-OMat", "space_group": "C2/m", "cell": {"a": 10.371, "b": 6.034, "c": 7.241, "beta": 99.71}, "sites": [["K", "2a", 0, 0, 0], ["K", "4i", 0.3201, 0, 0.3064], ["Na", "2c", 0, 0, 0.5], ["V", "4i", 0.3714, 0, 0.7892], ["O", "2b", 0, 0.5, 0], ["O", "4i", 0.2161, 0, 0.8394], ["O", "8j", 0.1035, 0.2674, 0.337]]}}, "values": {"formation_energy_eV_per_atom": -2.471, "energy_above_hull_meV_per_atom": 0, "cohesive_energy_eV_per_atom": 5.0, "band_gap_eV": 3.83, "gap_is_direct": false, "least_direct_gap_eV": 3.92, "density_g_per_cm3": 2.82, "volume_Å3_per_atom": 16.04, "magnetic_order": "none", "dimensions_of_bonding": 3, "is_polar": false, "nearest_neighbours_Å": {"V–O": 1.68, "Na–O": 2.32, "K–O": 2.64}, "neighbours": {"K1": "8 O (2 at 2.64, 4 at 2.90 and 2 at 2.96 Å) [KO₈ hexagonal bipyramid]", "K2": "10 O at 2.77 to 3.20 Å", "Na": "6 O (4 at 2.32 and 2 at 2.94 Å) [NaO₆ octahedron, uneven bonds, angles 86 to 94°]", "V": "4 O (3 at 1.68 and 1 at 1.82 Å) [VO₄ tetrahedron, angles 106 to 113°]", "O1": "2 V at 1.82 Å (180° apart) and 4 K (2 at 2.96 and 2 at 3.01 Å)", "O2": "1 V at 1.68 Å, 4 K (1 at 2.64, 2 at 3.11 and 1 at 3.20 Å) and 1 Na at 2.94 Å", "O3": "1 V at 1.68 Å, 1 Na at 2.32 Å and 4 K at 2.77 to 3.17 Å"}, "shortest_distances_of_other_pairs_Å": {"K–V": 3.3, "K–Na": 3.52, "K–K": 3.56, "V–V": 3.63, "Na–V": 3.94}, "lowest_mixture_of_other_formulas": [{"formula": "K5V3O10", "space_group": "P4_12_12", "share_of_atoms": 0.462, "formation_energy_eV_per_atom": -2.498, "structure_is_from": "the Materials Project"}, {"formula": "K4V2O7", "space_group": "C2/m", "share_of_atoms": 0.333, "formation_energy_eV_per_atom": -2.468, "structure_is_from": "the Materials Project"}, {"formula": "Na3VO4", "space_group": "Pmn2_1", "share_of_atoms": 0.205, "formation_energy_eV_per_atom": -2.343, "structure_is_from": "the Materials Project"}], "energy_above_that_mixture_meV_per_atom": -14}, "notes_on_the_results": {"notes": ["Through its 6 O, Na shares corners with 6 V. Through its 4 O, V shares corners with 3 Na and 1 V (V–O–V 180°). That count leaves out K.", "The relaxed crystal is itself among the listed phases, one from our own calculations.", "No moments survive from a start with parallel spins.", "The band gap is indirect, from the zone-boundary point k = (0, 0, 0.5) to the zone-boundary point k = (1, 0, 0). The least direct gap lies at the zone-boundary point k = (0, 0, 0.5). Here k is in the reciprocal axes of the conventional cell."]}, "run_times": {"relaxation_and_ground_state": ["r²SCAN single point, 2 runs (13 atoms): 12 s (48 k-points, spin-polarised) and 17 s (192 k-points) on 4 vCPUs (AMD EPYC).", "r²SCAN relaxation (13 atoms, 48 k-points, 6 steps): 7 s on 16 vCPUs (AMD EPYC).", "r²SCAN single point with band energies (13 atoms, 48 k-points, bands at 107 k-points): 7 s on 16 vCPUs (AMD EPYC).", "r²SCAN single point with band energies, 2 runs (13 atoms, 48 k-points): 8 s (bands at 11 k-points) and 14 s (bands at 48 k-points) on 4 vCPUs.", "Together these used 7.1 vCPU-minutes."]}}